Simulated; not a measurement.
{"formula": "LiPbAuSe2", "space_group": "P2/c", "property": "effective masses", "method": {"name": "r²SCAN+rVV10 without spin–orbit coupling or phonons, as the bare bands' conductivity masses, averaged over each edge's carriers at 300 K", "program": "The DFT code and BoltzTraP2 26.3.1", "known_error": "Without spin–orbit coupling, masses in compounds of Tl, Pb, Bi, Po or At can be far off, and in our tests on two lead chalcogenides were about four times the measured ones or more."}, "notes": ["A carrier's mass is the harmonic mean over directions.", "The distance to the next band is the least at one k-point, among the states within 0.1 eV of the edge.", "Spin–orbit coupling on its heavy atoms can change the masses markedly.", "Coordinates of k are in the reciprocal axes of the conventional cell.", "The remaining notes are on the crystal's structure and ground state.", "Without spin–orbit coupling, the gap in r²SCAN+rVV10 of a compound of Pb, Bi or Po can be far wider than the real one, as it is in PbTe and Bi₂Te₃.", "With spin–orbit coupling a gap in r²SCAN+rVV10 is usually too narrow, so it needn't be nearer the real one than the gap without."], "values": {"electron_mass_mₑ": 0.32, "electron_masses_by_direction_mₑ": {"at 3° from c": 0.23, "along b": 0.32, "at 3° from the normal to the bc plane": 0.49}, "electron_density_of_states_mass_mₑ": 0.34, "effective_density_of_conduction_states_at_300_K_per_cm3": 5e+18, "conduction_bottom_at": "Γ", "distance_to_the_next_conduction_band_eV": 0.44, "hole_mass_mₑ": 0.46, "hole_masses_by_direction_mₑ": {"at 4° from [10−1]": 0.28, "along b": 0.66, "at 2° from [101]": 0.74}, "hole_density_of_states_mass_mₑ": 0.5, "effective_density_of_valence_states_at_300_K_per_cm3": 9e+18, "valence_top_at": "zone-boundary point k = (0, 0.5, 0)", "distance_to_the_next_valence_band_eV": 0.8}, "structure": {"cell": {"a": 7.103, "b": 4.722, "c": 7.427, "beta": 101.63}, "sites": [["Li", "2e", 0, 0.4854, 0.25], ["Pb", "2f", 0.5, 0.8655, 0.25], ["Au", "2a", 0, 0, 0], ["Se", "4g", 0.2688, 0.3233, 0.0385]], "relaxed_in": "r²SCAN+rVV10", "starting_structure": "a calculated one from the Alexandria database"}, "ground_state": {"method": "r²SCAN+rVV10", "program": "dft", "energy_above_hull_meV_per_atom": 67, "magnetic_order": "none"}, "run_times": {"this_property": ["r²SCAN+rVV10 single point with band energies, 6 runs (10 atoms, 120 k-points): from 5 s (bands at 66 k-points) to 17 s (bands at 320 k-points) on 16 vCPUs, summing to 50 s.", "BoltzTraP2, band interpolation and Boltzmann transport (10 atoms, 2 bands, 700 irreducible k-points): 26 s on 4 vCPUs (AMD EPYC).", "Together these used 15 vCPU-minutes."]}}